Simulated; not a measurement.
{"formula": "RbSb2", "space_group": "C2/m", "property": "phonon spectrum", "method": {"name": "harmonic phonons by finite displacements in r²SCAN+rVV10", "program": "The DFT code for the forces and phonopy 4.13 for the interpolation, with our own scripts for the force constants and sums", "known_error": "In our tests of r²SCAN on insulators without moments, the highest optical frequency at Γ, without any longitudinal shift, was typically 1.3% from the measured one (91 crystals) and the entropy at 298 K 1.2% (62), with nine in ten within about 6 and 4%, but one soft polar mode was 30% too low."}, "notes": ["The force constants are from frozen waves at 6 distinct wavevectors, on a superlattice that is at least 8 Å across.", "The LO–TO splitting is from Born charges and ε∞ found by perturbation theory with r²SCAN.", "The optical frequencies at Γ are without the shift of the longitudinal modes.", "On a superlattice under 10 Å across the displacements may be off by 5% or more, since it has few of the long waves on which they rest.", "The sums over the modes are given whether or not the crystal survives to each temperature, and leave out anharmonicity and thermal expansion.", "An instability between the calculated wavevectors could be missed, as could a weak one to a uniform strain.", "The Debye temperature is that of a Debye spectrum with the same mean frequency, and can lie far from the usual one, which rests on the sound waves.", "The dispersion's lines are in the reciprocal axes of the conventional cell, and run from Γ up to the wave that doubles the primitive cell. A point with * is interpolated, which is least sure for the lowest branches, and can make a real mode imaginary. At ζ = 0 the longitudinal modes have their shift for that direction. On a superlattice under 10 Å across, a low mode with * can be off by half or more, as one was in our test of HfVGe.", "Wavevectors q are in the reciprocal axes of the conventional cell.", "The values leave out spin–orbit coupling.", "The remaining notes are on the crystal's structure and ground state.", "Without spin–orbit coupling, a narrow gap in r²SCAN+rVV10 of a compound of Sb, Te, Hg or Tl can be too wide as well as too narrow."], "structure": {"cell": {"a": 13.911, "b": 4.166, "c": 8.592, "beta": 105.25}, "sites": [["Rb", "4i", 0.1637, 0, 0.1993], ["Sb", "4i", 0.0968, 0, 0.6093], ["Sb", "4i", 0.4331, 0, 0.1847]], "relaxed_in": "r²SCAN+rVV10", "starting_structure": "a calculated one from the Materials Project"}, "values": {"has_imaginary_modes": false, "highest_frequency_cm-1": 187, "optical_frequencies_at_gamma_cm-1": [35, 41, 48, 52, 54, 56, 61, 79, 91, 92, 161, 163, 172, 185, 185], "highest_longitudinal_frequency_at_gamma_cm-1": 186, "frequencies_at_zone_boundary_cm-1": {"q = (1, 0, 0)": [19, 24, 37, 41, 46, 48, 52, 58, 58, 68, 79, 82, 89, 160, 163, 172, 184, 186], "q = (0, 0, 1/2)": [23, 24, 24, 30, 38, 50, 53, 59, 60, 64, 68, 93, 94, 160, 163, 174, 185, 186], "q = (1, 0, 1/2)": [25, 30, 38, 46, 48, 48, 53, 55, 56, 64, 79, 85, 85, 161, 163, 174, 184, 185], "q = (1/2, 1/2, 1/2)": [33, 35, 41, 47, 53, 57, 63, 64, 73, 75, 81, 84, 90, 162, 163, 164, 166, 170], "q = (1/2, 1/2, 0)": [42, 44, 44, 49, 49, 53, 59, 60, 74, 76, 79, 81, 91, 163, 163, 164, 166, 170]}, "dispersion_cm-1": {"(ζ, 0, 0)": {"ζ = 0": [0, 0, 0, 35, 41, 48, 53, 53, 56, 61, 79, 92, 104, 161, 163, 172, 185, 185], "ζ = 1/4*": [7, 8, 17, 35, 42, 48, 53, 54, 55, 61, 80, 91, 103, 161, 163, 172, 185, 186], "ζ = 1/2*": [13, 16, 30, 38, 43, 49, 51, 54, 55, 63, 80, 88, 98, 161, 163, 172, 185, 186], "ζ = 3/4*": [17, 21, 35, 42, 45, 48, 52, 53, 58, 66, 80, 83, 93, 161, 163, 172, 184, 186], "ζ = 1": [19, 24, 37, 41, 46, 48, 52, 58, 58, 68, 79, 82, 89, 160, 163, 172, 184, 186]}, "(0, ζ, 0)": {"ζ = 0": [0, 0, 0, 35, 41, 48, 52, 53, 60, 61, 79, 91, 92, 161, 165, 172, 185, 185], "ζ = 1/4*": [21, 32, 39, 43, 45, 50, 51, 63, 66, 72, 72, 88, 89, 162, 166, 171, 175, 175], "ζ = 1/2*": [41, 44, 47, 48, 50, 52, 58, 64, 72, 75, 77, 83, 91, 163, 163, 164, 166, 170], "ζ = 3/4*": [28, 34, 37, 45, 51, 55, 59, 66, 69, 72, 74, 78, 82, 162, 166, 170, 174, 175], "ζ = 1": [19, 24, 37, 41, 46, 48, 52, 58, 58, 68, 79, 82, 89, 160, 163, 172, 184, 186]}, "(0, 0, ζ)": {"ζ = 0": [0, 0, 0, 35, 41, 48, 53, 54, 56, 72, 79, 92, 92, 161, 163, 172, 185, 186], "ζ = 1/8*": [7, 7, 13, 34, 40, 48, 52, 54, 57, 71, 78, 92, 93, 161, 163, 173, 185, 186], "ζ = 1/4*": [13, 13, 25, 31, 37, 49, 51, 56, 59, 68, 75, 93, 94, 161, 163, 173, 185, 186], "ζ = 3/8*": [19, 19, 28, 33, 35, 50, 52, 58, 60, 65, 70, 93, 94, 160, 163, 174, 185, 186], "ζ = 1/2": [23, 24, 24, 30, 38, 50, 53, 59, 60, 64, 68, 93, 94, 160, 163, 174, 185, 186]}}, "density_of_states": {"bin_width_cm-1": 10, "percent_of_modes": [0, 1, 4, 10, 12, 14, 10, 10, 9, 2, 0, 0, 0, 0, 0, 0, 15, 9, 4]}, "mean_frequency_cm-1": 88, "mean_frequency_by_element_cm-1": {"Rb": 63, "Sb": 101}, "debye_temperature_of_the_mean_frequency_K": 170, "widest_gap_cm-1": 56, "branch_groups": [{"branches": 13, "range_cm-1": [0, 104], "kinetic_energy_percent": {"Sb": 54, "Rb": 46}}, {"branches": 5, "range_cm-1": [160, 187], "kinetic_energy_percent": {"Sb": 100}}], "zero_point_energy_meV_per_atom": 16.4, "vibrational_free_energy_meV_per_atom": {"50 K": 14, "100 K": 4, "200 K": -32, "298 K": -79, "600 K": -268, "1000 K": -580}, "vibrational_entropy_J_per_K_mol_atoms": {"50 K": 12.6, "100 K": 25.5, "200 K": 41.3, "298 K": 51.0, "600 K": 68.2, "1000 K": 80.9}, "isochoric_heat_capacity_J_per_K_mol_atoms": {"50 K": 15.6, "100 K": 21.3, "200 K": 23.9, "298 K": 24.4, "600 K": 24.8, "1000 K": 24.9}, "isochoric_specific_heat_at_298_K_J_per_g_K": 0.223, "mean_on_site_force_constant_N_per_m": {"Rb": 22, "Sb": 99}, "rms_displacement_along_one_axis_at_298_K_Å": {"Rb": 0.18, "Sb": 0.151}, "rms_displacement_along_one_axis_at_0_K_Å": {"Rb": 0.059, "Sb": 0.046}, "rms_displacement_by_axis_at_298_K_Å": {"Rb": {"a": 0.161, "b": 0.178, "c": 0.202}, "Sb": {"a": 0.159, "b": 0.142, "c": 0.154}}}, "ground_state": {"method": "r²SCAN+rVV10", "program": "dft", "energy_above_hull_meV_per_atom": 0, "magnetic_order": "none"}, "notes_on_the_results": {"notes": ["The zone's boundary is listed only where a wave doubles the cell. The softest mode there has 83% of its kinetic energy on Sb and 17% on Rb, and moves the atoms mostly along c. Sb moves furthest."]}, "run_times": {"this_property": ["r²SCAN+rVV10 single point, 49 runs: from 10 s (6 atoms, 288 k-points) to 30 s (12 atoms, 144 k-points) on 16 vCPUs (AMD EPYC), summing to 18 min.", "r²SCAN DFPT permittivity and Born charges with their ground state (6 atoms, 120 k-points, 605-point k-mesh for the density and further k-points of its own for the field's response): 53 s on 16 vCPUs (AMD EPYC).", "phonopy, phonon spectrum and thermal properties from given force constants (6 atoms): 2 s on 4 vCPUs (AMD EPYC).", "phonopy, phonon density of states from given force constants (6 atoms): 2 s on 4 vCPUs (AMD EPYC).", "phonopy, phonon dispersion from given force constants (6 atoms): 2 s on 4 vCPUs (AMD EPYC).", "Together these used 5.1 vCPU-hours."]}}